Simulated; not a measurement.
{"formula": "Na4BeAlSi4O12Cl", "space_group": "I-4", "property": "electric field gradients and quadrupole couplings", "method": {"name": "r²SCAN", "program": "dft", "known_error": "In our tests on 74 crystals, 83 quadrupole couplings of various elements lay typically 10% from the measured ones, and within 25% four times in five, though small ones can be far off."}, "notes": ["The gradients are for atoms at rest. Vzz is the tensor's principal value of largest size. A coupling is the size of eQVzz/h, for the isotope's tabulated quadrupole moment Q (Stone, IAEA, INDC(NDS)-0833, 2021). A site's number counts its element's sites in the structure's order.", "The remaining notes are on the crystal's structure and ground state.", "The gap in r²SCAN is typically 20 to 30% too narrow, by our tests."], "caution": "The crystal's structure or ground state is in some doubt; see the notes after the results.", "values": {"sites": {"Na": {"Vzz_1e21_V_per_m2": -0.6, "asymmetry": 0.31, "isotope": "23Na", "quadrupole_coupling_size_MHz": 1.52, "highest_NQR_line_MHz": 0.77}, "Be": {"Vzz_1e21_V_per_m2": -0.033, "asymmetry": 0.0, "isotope": "9Be", "quadrupole_coupling_size_MHz": 0.043, "highest_NQR_line_MHz": 0.021}, "Al": {"Vzz_1e21_V_per_m2": -0.41, "asymmetry": 0.0, "isotope": "27Al", "quadrupole_coupling_size_MHz": 1.47, "highest_NQR_line_MHz": 0.441}, "Si": {"Vzz_1e21_V_per_m2": -2.99, "asymmetry": 0.7}, "O1": {"Vzz_1e21_V_per_m2": 5.57, "asymmetry": 0.11, "isotope": "17O", "quadrupole_coupling_size_MHz": 3.45, "highest_NQR_line_MHz": 1.03}, "O2": {"Vzz_1e21_V_per_m2": 5.96, "asymmetry": 0.42, "isotope": "17O", "quadrupole_coupling_size_MHz": 3.69, "highest_NQR_line_MHz": 1.07}, "O3": {"Vzz_1e21_V_per_m2": 8.03, "asymmetry": 0.24, "isotope": "17O", "quadrupole_coupling_size_MHz": 4.97, "highest_NQR_line_MHz": 1.47}, "Cl": {"Vzz_1e21_V_per_m2": 0.44, "asymmetry": 0.0, "Vzz_axis": "along c", "isotope": "35Cl", "quadrupole_coupling_size_MHz": 0.862, "highest_NQR_line_MHz": 0.431}}}, "structure": {"cell": {"a": 8.623, "c": 8.869}, "sites": [["Na", "8g", 0.1543, 0.3015, 0.0677], ["Be", "2a", 0, 0, 0], ["Al", "2b", 0, 0, 0.5], ["Si", "8g", 0.0141, 0.2464, 0.7541], ["O", "8g", 0.0385, 0.8474, 0.8992], ["O", "8g", 0.0783, 0.1476, 0.6125], ["O", "8g", 0.1329, 0.6508, 0.6909], ["Cl", "2c", 0, 0.5, 0.25]], "relaxed_in": "r²SCAN", "starting_structure": "a measured one from the Crystallography Open Database"}, "ground_state": {"method": "r²SCAN", "program": "dft", "energy_above_hull_meV_per_atom": 0, "magnetic_order": "none"}, "notes_on_the_results": {"notes": ["By Löwdin's projections, Cl's p orbital along the axis of Vzz holds 1.92 electrons, and the two across it 1.93 each on average. These counts move charge from anions to cations, so they compare only between sites with like neighbours, and to about 0.03 electron. In our tests an imbalance of under 0.2 electron followed the gradient poorly.", "The remaining notes are on the crystal's structure and ground state.", "Learned potentials relaxed some other structures of this formula and put them higher, and DFT didn't calculate them, so one may still be lower."]}, "run_times": {"this_property": ["r²SCAN single point with electric field gradients (23 atoms, 108 k-points): 18 s on 4 vCPUs (AMD EPYC).", "r²SCAN single point (23 atoms, 108 k-points): 27 s on 4 vCPUs (AMD EPYC).", "Together these used 3.0 vCPU-minutes."]}}